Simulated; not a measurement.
{"formula": "WS8Cl6", "space_group": "P-1", "property": "effective masses", "method": {"name": "r²SCAN+rVV10 without spin–orbit coupling or phonons, as the bare bands' conductivity masses, averaged over each edge's carriers at 300 K", "program": "The DFT code and BoltzTraP2 26.3.1"}, "notes": ["A carrier's mass is the harmonic mean over directions.", "The distance to the next band is the least at one k-point, among the states within 0.1 eV of the edge.", "A density-of-states mass gives the effective density of states at 300 K, and can lie under the conductivity mass where a band isn't parabolic.", "Spin–orbit coupling on its heavy atoms can change the masses markedly.", "Values are capped at 50 mₑ. A heavier mass is only rough, and the interpolation's noise can make it far too light.", "Coordinates of k are in the reciprocal axes of the conventional cell."], "caution": "The crystal's structure or ground state is in some doubt; see the notes after the results.", "values": {"electron_mass_mₑ": 13, "electron_masses_by_direction_mₑ": {"at 11° from b": 8.3, "at 11° from a": 9.2, "normal to the ab plane": "over 50"}, "electron_density_of_states_mass_mₑ": 14, "effective_density_of_conduction_states_at_300_K_per_cm3": 1.4e+21, "conduction_bottom_at": "zone-boundary point k = (0, 0.5, 0)", "distance_to_the_next_conduction_band_eV": 0.0, "hole_mass_mₑ": 6.9, "hole_masses_by_direction_mₑ": {"at 5° from b": 4.0, "at 6° from the normal to the bc plane": 8.2, "at 7° from c": 16}, "hole_density_of_states_mass_mₑ": 4.6, "effective_density_of_valence_states_at_300_K_per_cm3": 2.5e+20, "valence_top_at": "zone-boundary point k = (0.5, 0, −0.5)", "distance_to_the_next_valence_band_eV": 0.24}, "structure": {"cell": {"a": 7.902, "b": 7.916, "c": 12.386, "alpha": 97.28, "beta": 101.25, "gamma": 90.04}, "sites": [["W", "2i", 0.213, 0.2238, 0.3933], ["S", "2i", 0.0572, 0.2429, 0.8334], ["S", "2i", 0.1211, 0.4909, 0.9009], ["S", "2i", 0.2295, 0.0852, 0.9148], ["S", "2i", 0.2623, 0.5982, 0.8031], ["S", "2i", 0.37, 0.8143, 0.1104], ["S", "2i", 0.3771, 0.6162, 0.2042], ["S", "2i", 0.4198, 0.0266, 0.8252], ["S", "2i", 0.4808, 0.41, 0.1256], ["Cl", "2i", 0.065, 0.8668, 0.6114], ["Cl", "2i", 0.1253, 0.5007, 0.3935], ["Cl", "2i", 0.1589, 0.1879, 0.2028], ["Cl", "2i", 0.2609, 0.2574, 0.5827], ["Cl", "2i", 0.3042, 0.9481, 0.3929], ["Cl", "2i", 0.4914, 0.3141, 0.3984]], "relaxed_in": "r²SCAN+rVV10", "starting_structure": "a measured one from the Crystallography Open Database"}, "ground_state": {"method": "r²SCAN+rVV10", "program": "dft", "energy_above_hull_meV_per_atom": 0, "magnetic_order": "none"}, "notes_on_the_results": {"notes": ["The conduction band comes within 0.02 eV of its bottom at the zone-boundary point k = (0.5, 0, −0.5) too.", "Electrons, whose edge lies at the zone-boundary point k = (0, 0.5, 0): 8.27 mₑ at 11° from b, 9.16 at 11° from a and 240 normal to the ab plane, with a harmonic mean of 12.8. Their band comes within 0.02 eV of that edge at the zone-boundary point k = (0.5, 0, −0.5), where the gap counts as direct. Their density-of-states mass, with all bands and valleys, is 14.4 mₑ. At the edge's own wavevector, the next band lies 0.02 eV higher. Among the states within 0.1 eV of the edge, that vertical distance falls to zero.", "The remaining notes are on the crystal's structure and ground state.", "In our tests on crystals of molecules, so narrow a gap in r²SCAN+rVV10 was typically 25 to 40% narrower than HSE06's."], "on_the_method": {"known_error": "We have no test on crystals of molecules or on bands as narrow as its electrons' and holes', whose masses depend strongly on the functional, and whose real carriers often hop as small polarons."}}, "run_times": {"this_property": ["r²SCAN+rVV10 single point with band energies, 5 runs (30 atoms, 36 k-points): from 20 s (bands at 20 k-points) to 46 s (bands at 320 k-points) on 16 vCPUs, summing to 3.0 min.", "BoltzTraP2, band interpolation and Boltzmann transport (30 atoms, 11 bands, 312 irreducible k-points): 4 s on 4 vCPUs (Intel Xeon).", "Together these used 47 vCPU-minutes."]}}